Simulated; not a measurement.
{"formula": "Cs2MgGe3Se8", "space_group": "P2_12_12_1", "property": "relaxed structure and ground state", "method": {"name": "BLYP", "program": "dft", "in_general": "The crystal is relaxed with density functional theory in a plane-wave PAW code, using BLYP, a GGA functional, with spin. DFT starts from a learned potential's guess (PET-MAD or PET-OMat) where that lies near the starting structure, and from the starting structure too where the guess goes far. A few collinear magnetic orders are tried wherever a moment survives, and the relaxation keeps the starting symmetry unless such an order lowers it. All this is at 0 K, for perfectly ordered crystals, without zero-point energy, spin–orbit coupling, a Hubbard U or long-range dispersion forces."}, "values": {"volume_Å3_per_atom": 39.34, "density_g_per_cm3": 3.44, "formation_energy_eV_per_atom": -0.767, "band_gap_eV": 1.39, "least_direct_gap_eV": 1.39, "magnetic_order": "none"}, "structure": {"cell": {"a": 7.99, "b": 14.837, "c": 18.583}, "sites": [["Cs", "4a", 0.2085, 0.2157, 0.3412], ["Cs", "4a", 0.2478, 0.1309, 0.9334], ["Mg", "4a", 0.0167, -0.0091, 0.6402], ["Ge", "4a", 0.0205, 0.5327, 0.3543], ["Ge", "4a", 0.2241, 0.5416, 0.6878], ["Ge", "4a", 0.2423, 0.5447, 0.0264], ["Se", "4a", 0.0095, 0.4215, 0.4546], ["Se", "4a", -0.0036, 0.9365, 0.2556], ["Se", "4a", 0.0052, 0.103, 0.7495], ["Se", "4a", 0.0176, 0.0898, 0.5217], ["Se", "4a", 0.2015, 0.3849, 0.6437], ["Se", "4a", 0.2275, 0.122, 0.1425], ["Se", "4a", 0.2467, 0.3868, 0.0688], ["Se", "4a", 0.2347, 0.3767, 0.856]], "relaxed_in": "BLYP", "starting_structure": "a measured one from the Crystallography Open Database", "before_relaxation": {"space_group": "P2_12_12_1", "cell": {"a": 7.663, "b": 12.724, "c": 17.772}, "sites": [["Cs", "4a", 0.2306, 0.1874, 0.3483], ["Cs", "4a", 0.2442, 0.1261, 0.9462], ["Mg", "4a", 0.0193, 0.001, 0.6524], ["Ge", "4a", 0.0168, 0.5255, 0.3467], ["Ge", "4a", 0.235, 0.5501, 0.6776], ["Ge", "4a", 0.2399, 0.56, 0.017], ["Se", "4a", 0, 0.4027, 0.4497], ["Se", "4a", 0.0038, 0.9127, 0.2622], ["Se", "4a", 0.0089, 0.1212, 0.7677], ["Se", "4a", 0.0154, 0.1207, 0.5353], ["Se", "4a", 0.221, 0.3694, 0.6402], ["Se", "4a", 0.2285, 0.1313, 0.1501], ["Se", "4a", 0.2341, 0.3796, 0.053], ["Se", "4a", 0.2365, 0.3719, 0.8435]]}}, "measured": ["The calculation began from the structure of COD 4001805 (Morris et al., Chemistry of Materials, 2013, doi:10.1021/cm401817r)."], "notes_on_the_results": {"notes": ["Relaxed Cs₂MgGe₃Se₈: space group P2_12_12_1, 56 atoms in the primitive cell, 39.34 Å³ per atom, 3.44 g/cm³", "Neighbours: Cs1 has 8 Se at 3.95 to 4.57 Å [1 more Se at 4.75 Å]. Cs2 has 9 Se at 3.89 to 4.55 Å [1 more Se at 5.32 Å]. Mg has 4 Se (2 at 2.63, 1 at 2.64 and 1 at 2.65 Å) [MgSe₄ tetrahedron, angles 100 to 115°]. Ge1, Ge2 and Ge3 have 4 Se at 2.35 to 2.49 Å [GeSe₄ tetrahedron, angles 97 to 118°]. Se1, Se2 and Se5 have 2 Ge at 2.44 to 2.49 Å (83 to 104° apart) and 2 Cs at 4.01 to 4.33 Å. Se3 and Se6 have 1 Ge at 2.35 to 2.38 Å, 1 Mg at 2.63 to 2.64 Å and 2 Cs at 3.89 to 3.96 Å. Se4 has 1 Ge at 2.36 Å, 1 Mg at 2.65 Å and 3 Cs (1 at 4.12, 1 at 4.13 and 1 at 4.57 Å). Se7 has 2 Ge at 2.46 and 2.47 Å (83° apart) and 3 Cs (1 at 3.99, 1 at 4.01 and 1 at 4.55 Å). Se8 has 1 Ge at 2.37 Å, 1 Mg at 2.63 Å and 1 Cs at 3.92 Å. The shortest Ge–Ge distance is 3.27 Å and Mg–Ge 3.81 Å.", "DFT ends in this structure from a learned potential's guess, which lay near the starting structure.", "Formation energy: −0.767 eV per atom, from bcc Cs (space group Im-3m), hcp Mg (space group P6_3/mmc), Ge (space group Fd-3m) and trigonal Se (space group P3_121).", "Magnetism: no moments survive from a start with parallel spins.", "Band gap (BLYP): 1.39 eV, direct, at Γ."]}, "run_times": {"this_calculation": ["The learned potential PET-MAD, first guess at the structure, which DFT may not use (56 atoms): 18 s on 4 vCPUs (AMD EPYC).", "BLYP single point (56 atoms, 6 k-points, spin-polarised): 40 s on 16 vCPUs (AMD EPYC).", "BLYP relaxation, 3 runs (56 atoms): from 81 s (6 k-points, 9 steps) to 1.9 min (6 k-points, 5 steps) on 16 vCPUs (AMD EPYC), summing to 4.7 min.", "BLYP single point with band energies, 2 runs (56 atoms, 6 k-points): 49 s (bands at 5 k-points) and 1.7 min (bands at 30 k-points) on 16 vCPUs.", "Together these used 2.1 vCPU-hours."]}}